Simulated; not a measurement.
{"fragment": "CH3N(CH2)CH2CH2N(CH3)CH3", "formula": "C6H15N2", "face": "Ni₂Al₃(10-11)", "about": "Part of a network of reactions for the thermal atomic layer deposition of Ni2Al3 on itself. The slab was cut from the crystal at rev-vdW-DF2's lattice (a = 4.023, c = 4.895 Å), and is 8.5 Å thick, with its lowest 56% of atoms held and Al outermost. In rev-vdW-DF2 it had the lowest surface energy of 27 endings of 9 low-index faces that aren't polar, each in its smallest cell, at chemical potentials midway between those of the film's equilibria with its two neighbouring solids. In rev-vdW-DF2's tests of this slab with Cl, CO and an adatom, a finer k-mesh than the energies' moved an energy of adsorption by up to 0.01 eV (0.9%), a wider cell (where the site was the same) by 0.01 eV (0.9%), and more held layers by 0.04 eV (2.9%), where the percentages are of those energies' mean size.", "method": "Plane-wave PAW DFT. rev-vdW-DF2 made the structures and vibrations, from starts that learned potentials proposed, and r²SCAN+rVV10, optB88-vdW and RPBE are single points on those structures. optB88-vdW is close kin to rev-vdW-DF2, so their agreement shows little, and RPBE has no dispersion, so it binds large fragments too weakly. A star marks what is adsorbed. Each fragment is alone in its cell on a clean face, where a film that grows is crowded and rough. Energies are electronic, with no zero-point energy unless they say so. The slab is Al60Ni30, with its lowest 50 atoms held, in a cell of 1.21 nm² by 25 Å, with a dipole correction. Its k-mesh is 2×2 shifted for structures and 3×3 for energies, which are extrapolated from a Gaussian smearing of 0.2 eV. Each energy had a search for lower electronic states. rev-vdW-DF2's also tested for a magnet, and the other methods have spin only where it found one. Free molecules and solids were relaxed in rev-vdW-DF2 too, in cells and meshes of their own, and each method has one cutoff for them and the slab. Atoms count as bonded within 1.22 times the sum of their covalent radii plus 0.1 Å, and hollows of different stacking aren't told apart. Wavenumbers are with the slab held still, so by the reduced mass the stretch of a bond to one of its atoms is too low, by up to about half where that atom is much the lighter.", "search": "The learned potential PET-MAD relaxed 112 starts, which were made by docking it at random sites. It then tried 96 changes to the lowest. Another learned potential relaxed 144 more starts. DFT relaxed 4 of the proposed structures.", "known_errors": ["Against 9 binding energies of H, O and small molecules on Ru, Rh and Ir, derived from measurements, the mean absolute error was 0.33 eV (29% of the mean size) in rev-vdW-DF2, 0.49 (43%) in r²SCAN+rVV10, 0.33 (29%) in optB88-vdW and 0.29 (25%) in RPBE. In rev-vdW-DF2, all of them were too strong. RPBE's error is mostly that of NH₃ and two alkanes, which it binds too weakly or not at all. In rev-vdW-DF2, 7 differences between them of over 0.2 eV (0.61 on average) were 25% off, and 100% had the right sign. So rev-vdW-DF2 missed our pass mark (0.2 eV and 25%, with differences under 50% off and 85% right in sign). Trends between faces are barely tested. No measured case had a halogen, a precursor or a large ligand, or was on Mo or a compound.", "A random 75 early fragments were searched again, about three times as hard and from another seed. In rev-vdW-DF2 that found a state over 0.1 eV lower (3% of a mean formation energy) in 6 of them, by at most 0.8 eV. The larger ones among them had had about 50 to 65 starts on PET-MAD, where later ones have 112."], "formation_energy_eV": {"reaction": "6 CH4(g) + 2 NH3(g) → CH3N(CH2)CH2CH2N(CH3)CH3* + 7.5 H2(g)", "rev-vdW-DF2": 4.01, "r²SCAN+rVV10": 4.64, "optB88-vdW": 3.87, "RPBE": 6.89, "range": "3.02 eV, 62% of their mean size (0.77 eV without RPBE)", "signs": "agree"}, "in_rev-vdW-DF2": {"bonded": "C to 1 Al; N to 1 Al (×2)", "bonds_to_the_slab_Å": {"C1–Al(s)": [2.08], "N4–Al(s)": [2.12], "N15–Al(s)": [2.29]}, "own_bonds_Å": {"C1–N4": 1.53, "N4–C5": 1.48, "N4–C9": 1.5, "C9–C12": 1.54, "C12–N15": 1.5, "N15–C16": 1.48, "N15–C20": 1.48}, "bader_charge_e": -1.02, "bader_charges_e": {"C1": -0.35, "N4": -1.09, "C5": 0.28, "C9": 0.28, "C12": 0.27, "N15": -1.06, "C16": 0.28, "C20": 0.27}, "work_function_eV": {"clean": 3.87, "with_it": 2.66}, "largest_move_of_a_slab_atom_Å": 0.46, "poses_and_their_eV_above_it_on_the_structures_mesh": [["C to 1 Al; N to 1 Al (×2)", 0.0], ["C to 1 Al; N to 1 Al (×2)", 0.03], ["C to 1 Al; N to 1 Al (×2)", 0.06], ["C to 1 Al; N to 1 Al (×2)", 0.19]], "structure_Å": "C1 0.00 0.00 2.14; H2 -0.51 -0.54 2.96; H3 1.07 0.05 2.42; N4 -0.53 1.44 2.12; C5 -1.84 1.47 2.81; H6 -2.33 2.45 2.68; H7 -1.71 1.25 3.89; H8 -2.48 0.70 2.38; C9 0.45 2.33 2.83; H10 1.40 2.23 2.29; H11 0.61 1.91 3.84; C12 0.04 3.81 2.95; H13 -0.16 4.05 4.01; H14 -0.90 4.00 2.40; N15 1.02 4.84 2.45; C16 2.35 4.62 3.05; H17 2.28 4.57 4.15; H18 2.80 3.70 2.66; H19 3.01 5.46 2.77; C20 0.52 6.16 2.91; H21 1.20 6.95 2.56; H22 0.46 6.19 4.01; H23 -0.48 6.34 2.48; Al(s) -0.14 -0.91 0.28; Al(s) -0.71 1.95 0.08; Al(s) 1.08 4.95 0.16"}, "run_times": ["a search for a fragment's poses with the learned potential PET-MAD (113 atoms): 904 s on 16 vCPUs (AMD EPYC).", "relaxations with a learned potential, and not DFT (113 atoms): 23 s on one shared H100.", "rev-vdW-DF2 relaxation of a slab, 5 runs (90 to 113 atoms): 31 to 336 s each on 16 vCPUs (AMD EPYC, Intel Xeon).", "rev-vdW-DF2 single point on a slab, with a search for lower electronic states, 3 runs (90 to 113 atoms): 43 to 650 s each on 16 vCPUs (AMD EPYC, Intel Xeon).", "r²SCAN+rVV10 single point on a slab, with a search for lower electronic states, 2 runs (90 to 113 atoms): 135 to 283 s each on 16 vCPUs (AMD EPYC, Intel Xeon).", "optB88-vdW single point on a slab, with a search for lower electronic states, 2 runs (90 to 113 atoms): 32 to 103 s each on 16 vCPUs (AMD EPYC, Intel Xeon).", "RPBE single point on a slab, with a search for lower electronic states, 2 runs (90 to 113 atoms): 37 to 42 s each on 16 vCPUs (AMD EPYC).", "rev-vdW-DF2 force constants of an adsorbate by finite differences in the DFT code, 4 runs (113 atoms): 712 to 1,472 s each on 16 vCPUs (Intel Xeon)."]}